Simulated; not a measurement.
{"formula": "ScAg8Al4", "space_group": "I4/mmm", "property": "Bader charges", "method": {"name": "r²SCAN, with Bader's analysis of the density", "program": "our DFT code", "known_error": "In our tests on over 100 crystals, our DFT code's and VASP's mean charges of an element differed by 0.01 e in the median, and by about 0.3 e at most, in perchlorates, where our DFT code's match a calculation with all the electrons."}, "notes": ["Sites are numbered by element in the order of the structure's list, and are given only where an element's atoms differ by 0.05 e or more.", "A Bader charge is not an oxidation state: in a salt it's usually smaller, and in an alloy it also counts how the atoms share the space.", "Our own script averages the atoms' charges, and gives any maximum of the density on a bond between two like atoms of a non-metal or metalloid to those atoms.", "Electrons between the atoms, as in an electride, count as an atom's unless the density has a maximum there."], "structure": {"cell": {"a": 9.147, "c": 5.344}, "sites": [["Sc", "2a", 0, 0, 0], ["Ag", "8i", 0.3403, 0, 0], ["Ag", "8j", 0.2842, 0.5, 0], ["Al", "8f", 0.25, 0.25, 0.25]], "relaxed_in": "r²SCAN", "starting_structure": "a calculated one from the Alexandria database"}, "values": {"mean_charges_e": {"Sc": 1.62, "Ag": -0.73, "Al": 1.06}, "charges_of_unlike_sites_e": {"Ag1": -0.58, "Ag2": -0.88}, "mean_basin_volumes_Å3": {"Sc": 13.2, "Ag": 20.9, "Al": 10.8}}, "ground_state": {"method": "r²SCAN", "program": "our DFT code", "energy_above_hull_meV_per_atom": 27, "magnetic_order": "none"}, "run_times": {"this_property": ["Our DFT code, r²SCAN single point with Bader charges (13 atoms, 384 k-points): 35 s on 4 vCPUs (AMD EPYC)."]}}